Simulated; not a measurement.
{"formula": "Zr2NiRuBi2", "space_group": "I-42d", "property": "Pockels effect", "method": {"name": "r²SCAN perturbation theory for χ⁽²⁾, the Raman tensors, the Born charges and the vibrations at Γ, in a clamped cell at 0 K and at low optical frequency", "program": "The DFT code, with our own scripts for combining those by Veithen, Gonze and Ghosez's formula", "known_error": "In our tests on three crystals whose gaps in r²SCAN are under 1.5 eV, CdSe's r was 0.9 times the measured one, GaAs's 1.4 times, and CuCl's had the wrong sign."}, "notes": ["r is in Voigt's notation, with x, y and z along a, b and c. Symmetry gives the entries that aren't listed, and all change sign in the inverted crystal.", "Each largest value is over all polarisations of the light and directions of the field. The field's sense, which isn't given, is the one that makes r positive, and its parts' signs follow that.", "A field E changes the refractive index n by −n³rE/2.", "If spin–orbit coupling, which this response leaves out, makes the real gap narrower than r²SCAN's is without it, the electrons' response is probably larger, and if it closes or inverts the gap these values don't hold.", "The tests that give the known error had no compound of Bi.", "The remaining notes are on the crystal's structure and ground state.", "Without spin–orbit coupling, the gap in r²SCAN of a compound of Pb, Bi or Po can be far wider than the real one, as it is in PbTe and Bi₂Te₃."], "values": {"largest_r_pm_per_V": 0.54, "largest_n3r_pm_per_V": 47.2, "largest_n3r_over_the_permittivity_along_the_field_pm_per_V": 1.72, "of_the_largest_r": {"light_polarised": "at θ = 46° from z and φ = 45° from x", "field": "at θ = 81° from z and φ = 45° from x", "electrons_part_pm_per_V": 1.83, "ions_part_pm_per_V": -1.29, "clamped_permittivity_along_the_field": 27.4, "vibrations_that_give_most": [{"frequency_cm-1": 207, "part_pm_per_V": -0.69, "kinetic_energy": "65% on Ru and 23% on Zr"}, {"frequency_cm-1": 199, "part_pm_per_V": -0.48, "kinetic_energy": "68% on Ni, 15% on Zr and 12% on Ru"}]}, "r_pm_per_V": {"r41": -0.54, "r63": -0.17}, "electrons_parts_pm_per_V": {"r41": -1.71, "r63": -1.73}, "ions_parts_pm_per_V": {"r41": 1.18, "r63": 1.57}, "refractive_indices_for_light_polarised": {"across c": 4.419, "along c": 4.445}}, "structure": {"cell": {"a": 6.333, "c": 12.638}, "sites": [["Zr", "8d", 0.2538, 0.25, 0.125], ["Ni", "4a", 0, 0, 0], ["Ru", "4b", 0, 0, 0.5], ["Bi", "8d", 0.7592, 0.25, 0.125]], "relaxed_in": "r²SCAN", "starting_structure": "a calculated one from the Open Quantum Materials Database"}, "ground_state": {"method": "r²SCAN", "program": "dft", "energy_above_hull_meV_per_atom": 0, "magnetic_order": "none"}, "notes_on_the_results": {"notes": ["The electrons' response keeps r²SCAN's own gap, which is about 0.6 eV on its k-mesh, though a mesh can miss the band edges. The cell is clamped, as above its acoustic resonances, so the part that a piezoelectric strain adds is left out.", "The product n³r is largest for about the same light and field as r.", "The ratio of n³r to the clamped permittivity along the field is largest for about the same light and field as r."]}, "run_times": {"this_property": ["r²SCAN DFPT Raman tensors and χ⁽²⁾ with their ground state (12 atoms, 4×4×4 k-mesh, 6×6×6 k-mesh for the density and further k-points of its own for the field's response): 8.4 min on 16 vCPUs (Intel Xeon).", "r²SCAN DFPT Γ-point phonons, permittivity and Born charges with their ground state (12 atoms, 5×5×5 k-mesh, further k-points of its own for the field's response): 1.7 min on 16 vCPUs (Intel Xeon).", "Together these used 2.7 vCPU-hours."]}}